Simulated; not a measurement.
{"formula": "Mg2CdSe3", "space_group": "Cc", "property": "lattice thermal conductivity", "of": {"temperature_K": 300}, "method": {"name": "the phonons' Boltzmann equation with three-phonon, four-phonon and isotope scattering, and wave-like tunnelling between branches, on forces from r²SCAN+rVV10", "program": "The DFT code, phono3py 4.13 and FourPhonon 1.3, with our own scripts for the force constants", "known_error": "In our test of r²SCAN near 300 K on 44 crystals that are bonded in three dimensions, it lay typically 13% above single crystals' measured values and 50% above polycrystals', and one in ten was off by a factor of 2."}, "notes": ["Mg and Cd are ordered here on sites with like surroundings, over which a real sample may mix them at random. The conductivity is the ordered model's. Scattering by disorder is left out, so the disordered alloy's may be several times lower, above all where it mixes unlike masses.", "The conductivity is a mean over directions, for the perfect lattice as it is at 0 K, whether or not that survives to this temperature.", "The force constants were fitted to the forces in 142 randomly displaced supercells, with Born charges found by perturbation theory with r²SCAN.", "The strongest bonds set the cubic forces' share, which says little of a loosely held atom.", "The carriers' medians are weighted by the heat that each mode carries, and that of the free path needn't be the product of the other two. These medians follow whichever modes still carry the heat, so more scattering can raise them.", "Branches are counted from the lowest at each wavevector.", "The phonons' mesh has 810 wavevectors, and a listed mode's share of the heat is that of all its equivalent wavevectors together. The modes nearest Γ also stand for the longer waves that the mesh misses, so their shares, and those of the lowest frequencies, depend on the mesh. The four-phonon rates are sampled at random, so the lifetime and share of a mode that is scattered mostly that way can be far off.", "Tunnelling between branches is in the conductivity, and is left out of the shares of the heat and of the medians.", "The grains' walls are taken to scatter every phonon. The values by axis within one grain have the bulk crystal's tunnelling.", "This cell is nearly made up of copies of a smaller one, whose branches it folds together, so tunnelling's share isn't settled. In our test, on structures that a learned potential relaxed and with its forces, practically pure MgO, Si and AlN in cells of 16 to 64 atoms got 11 to 25% less conductivity than in their own cells, and up to 22% of it counted as tunnelling, against under 1%.", "An element's sites are numbered in the order in which the structure lists them.", "Wavevectors q are in the reciprocal axes of the conventional cell. After ≡ comes the shortest equivalent one.", "The remaining notes are on the crystal's structure and ground state.", "The gap in r²SCAN+rVV10 is typically 20 to 30% too narrow, by our tests."], "structure": {"cell": {"a": 7.327, "b": 12.691, "c": 7.33, "beta": 109.48}, "sites": [["Mg", "4a", 0, 0.0828, 0], ["Mg", "4a", 0.0017, 0.2488, 0.5], ["Cd", "4a", 0.0019, 0.415, 0.001], ["Se", "4a", 0.3707, 0.0874, 0.1184], ["Se", "4a", 0.373, 0.2552, 0.6287], ["Se", "4a", 0.385, 0.4168, 0.129]], "relaxed_in": "r²SCAN+rVV10", "starting_structure": "a calculated one from the Alexandria database"}, "values": {"conductivity_W_per_m_K": 5.4, "conductivity_by_axis_W_per_m_K": {"a": 5.7, "b": 5.0, "c": 5.5}, "principal_conductivities_W_per_m_K": [5.0, 5.2, 5.8], "isotopically_pure_conductivity_W_per_m_K": 5.5, "conductivity_in_100_nm_grains_W_per_m_K": 2.7, "conductivity_by_axis_within_one_100_nm_grain_W_per_m_K": {"a": 2.8, "b": 2.4, "c": 2.9}, "frequency_below_which_heat_is_carried_in_100_nm_grains_cm-1": {"50%": 41, "90%": 114}, "percent_of_heat_by_the_lowest_three_branches_in_100_nm_grains": 55, "lattice_thermal_diffusivity_mm2_per_s": 3.7, "isochoric_heat_capacity_MJ_per_m3_K": 1.44, "heat_carriers": {"median_free_path_nm": 120, "median_speed_km_per_s": 2.0, "median_lifetime_ps": 54, "percent_of_heat_capacity_that_carries_half_the_heat": 0.68}, "frequency_below_which_heat_is_carried_cm-1": {"50%": 31, "90%": 87}, "percent_of_heat_by_frequency_cm-1": {"0 to 20": 22, "20 to 40": 49, "40 to 60": 11, "60 to 80": 6, "80 to 100": 4, "100 to 120": 3, "over 120": 4}, "percent_of_heat_by_branch": {"1": 27, "2": 29, "3": 19, "4": 3, "5": 2, "6": 1, "7 to 36": 18}, "modes_that_carry_the_most_heat": [{"branch": 3, "at": "q = (0, 1/5, 0)", "equivalent_wavevectors": 2, "frequency_cm-1": 22, "speed_km_per_s": 4.2, "lifetime_ps": 140, "percent_of_heat": 2.7}, {"branch": 3, "at": "q = (1/9, 1/5, 0)", "equivalent_wavevectors": 4, "frequency_cm-1": 31, "speed_km_per_s": 4.0, "lifetime_ps": 79, "percent_of_heat": 2.4}, {"branch": 3, "at": "q = (1/9, 0, 0)", "equivalent_wavevectors": 2, "frequency_cm-1": 25, "speed_km_per_s": 4.6, "lifetime_ps": 100, "percent_of_heat": 2.3}, {"branch": 3, "at": "q = (0, 1/5, 1/9)", "equivalent_wavevectors": 4, "frequency_cm-1": 31, "speed_km_per_s": 3.9, "lifetime_ps": 75, "percent_of_heat": 2.1}, {"branch": 3, "at": "q = (0, 0, 1/9)", "equivalent_wavevectors": 2, "frequency_cm-1": 25, "speed_km_per_s": 4.4, "lifetime_ps": 99, "percent_of_heat": 2.1}, {"branch": 2, "at": "q = (0, 1/5, 1/9)", "equivalent_wavevectors": 4, "frequency_cm-1": 18, "speed_km_per_s": 2.5, "lifetime_ps": 160, "percent_of_heat": 2.0}, {"branch": 1, "at": "q = (0, 1/5, 1/9)", "equivalent_wavevectors": 4, "frequency_cm-1": 13, "speed_km_per_s": 2.4, "lifetime_ps": 170, "percent_of_heat": 1.9}, {"branch": 2, "at": "q = (0, 1/5, 0)", "equivalent_wavevectors": 2, "frequency_cm-1": 14, "speed_km_per_s": 2.6, "lifetime_ps": 220, "percent_of_heat": 1.8}], "heat_capacity_weighted_anharmonic_linewidth_percent_of_frequency": 1.0, "cubic_forces_at_classical_thermal_displacements_percent_of_harmonic": 23, "four_phonon_percent_of_heat_carrying_phonons_scattering": 15, "tunnelling_percent_of_conductivity": null}, "ground_state": {"method": "r²SCAN+rVV10", "program": "dft", "energy_above_hull_meV_per_atom": 17, "magnetic_order": "none"}, "notes_on_the_results": {"notes": ["The direction of the lowest principal value lies along b.", "The conductivity would be 20% higher without four-phonon scattering, and 1% lower in the relaxation-time approximation.", "Our own correction for the longest sound waves, which phono3py's mesh samples poorly, gives 13% of the conductivity.", "Tunnelling isn't calculated again for the mean values without four-phonon scattering, with one isotope of each element and in grains, but is held at 0.12 W/(m K).", "By the fitted force constants, the lowest optical mode at Γ is 42 cm⁻¹, moving the atoms mostly along a, with 50% of its kinetic energy on Cd and 44% on Se (24% on Se3 and 11% on Se2); and the lowest mode of the waves that double the cell, at the zone-boundary point q = (1, 0, 0) ≡ (0, 1, 0), is 33 cm⁻¹, with 51% of its kinetic energy on Cd and 45% on Se (29% on Se1 and 15% on Se3). Under 40 cm⁻¹ the fit can be off by tens of cm⁻¹, and can hide a weak instability.", "A separate calculation of its harmonic spectrum, by frozen waves, found no imaginary mode at its own wavevectors."]}, "run_times": {"this_property": ["Drawing of randomly displaced supercells: 1 s on 4 vCPUs (Intel Xeon).", "r²SCAN+rVV10 single point, 57 runs: from 8 s (36 atoms, 2×2×2 k-mesh) to 89 s (48 atoms, 2×2×2 k-mesh) on 16 vCPUs, summing to 24 min.", "r²SCAN+rVV10 single point, 83 runs: from 19 s (36 atoms, 6 k-points) to 5.3 min (60 atoms, 6 k-points) on 4 vCPUs, summing to 94 min.", "r²SCAN+rVV10 single point, 6 runs (60 atoms): from 3 s (2×2×2 k-mesh) to 4 s (9 k-points) on one H100 GPU, summing to 20 s.", "r²SCAN DFPT permittivity and Born charges with their ground state (12 atoms, 60 k-points, further k-points of its own for the field's response): 6.3 min on 4 vCPUs (Intel Xeon Platinum 8259CL).", "phono3py and FourPhonon, phonon Boltzmann transport with three-phonon scattering and randomly sampled four-phonon processes, after a fit of force constants to given forces (12 atoms, 810 three-phonon q-points): 7.8 min on 16 vCPUs (AMD EPYC).", "Together these used 15 vCPU-hours and 20 s of an H100."]}}